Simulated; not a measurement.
{"formula": "Ti4W2Ga3C3", "space_group": "C2/c", "property": "electric field gradients and quadrupole couplings", "method": {"name": "r²SCAN", "program": "dft", "known_error": "In our tests on 74 crystals, 83 quadrupole couplings of various elements lay typically 10% from the measured ones, and within 25% four times in five, though small ones can be far off."}, "notes": ["The gradients are for atoms at rest. Vzz is the tensor's principal value of largest size. A coupling is the size of eQVzz/h, for the isotope's tabulated quadrupole moment Q (Stone, IAEA, INDC(NDS)-0833, 2021). A site's number counts its element's sites in the structure's order.", "Spin–orbit coupling is left out, which can move the gradients at and beside W. In our tests it moved some heavy elements' by next to nothing, and Bi's in Bi₂Se₃ by over half.", "We haven't compared a gradient at W with measurement, so the known error doesn't cover it."], "caution": "Some of these results are doubtful; see the notes after them.", "structure": {"cell": {"a": 9.107, "b": 5.267, "c": 13.634, "beta": 102.86}, "sites": [["Ti", "8f", 0.1131, 0.0798, 0.0908], ["Ti", "8f", 0.2181, 0.0861, 0.4093], ["W", "8f", 0.0584, 0.4139, 0.9164], ["Ga", "4e", 0, 0.8977, 0.25], ["Ga", "8f", 0.1572, 0.4266, 0.2492], ["C", "4c", 0.25, 0.25, 0], ["C", "8f", 0.0842, 0.2474, 0.5]], "relaxed_in": "r²SCAN", "starting_structure": "a calculated one from the Open Quantum Materials Database"}, "values": {"sites": {"Ti1": {"Vzz_1e21_V_per_m2": 1.15, "asymmetry": 0.9, "isotope": "49Ti", "quadrupole_coupling_size_MHz": 6.84, "highest_NQR_line_MHz": 1.34}, "Ti2": {"Vzz_1e21_V_per_m2": 1.16, "asymmetry": 0.69, "isotope": "49Ti", "quadrupole_coupling_size_MHz": 6.94, "highest_NQR_line_MHz": 1.41}, "W": {"Vzz_1e21_V_per_m2": 5.25, "asymmetry": 0.49}, "Ga1": {"Vzz_1e21_V_per_m2": -13.8, "asymmetry": 0.23, "Vzz_axis": "at 37° to its shortest bond (to W)", "isotope": "69Ga", "quadrupole_coupling_size_MHz": 57.2, "highest_NQR_line_MHz": 28.9}, "Ga2": {"Vzz_1e21_V_per_m2": -13.8, "asymmetry": 0.21, "Vzz_axis": "at 36° to its shortest bond (to W)", "isotope": "69Ga", "quadrupole_coupling_size_MHz": 57.2, "highest_NQR_line_MHz": 28.8}, "C1": {"Vzz_1e21_V_per_m2": -0.77, "asymmetry": 0.7}, "C2": {"Vzz_1e21_V_per_m2": 0.31, "asymmetry": 0.58}}}, "ground_state": {"method": "r²SCAN", "program": "dft", "energy_above_hull_meV_per_atom": 0, "magnetic_order": "none"}, "notes_on_the_results": {"notes": ["By Löwdin's projections, Ga1's p orbital along the axis of Vzz holds 1.04 electrons, and the two across it 0.68 each on average; Ga2's p orbital along the axis of Vzz holds 1.04 electrons, and the two across it 0.67 each on average. These counts move charge from anions to cations, so they compare only between sites with like neighbours, and to about 0.03 electron. In our tests such counts followed large changes of a gradient, but not always those of about 10%.", "At Ti1, Ti2, W, C1 and C2, a coarser mesh of k-points may change the gradient by up to a quarter, or by 0.04 × 10²¹ V/m² where it is small.", "Where the asymmetry is near 1, Vzz's sign and axis say little."]}, "run_times": {"this_property": ["r²SCAN single point with electric field gradients, 2 runs (24 atoms): 26 s (300 k-points) and 40 s (576 k-points) on 16 vCPUs (AMD EPYC).", "r²SCAN single point (24 atoms, 300 k-points): 37 s on 16 vCPUs (AMD EPYC).", "Together these used 27 vCPU-minutes."]}}